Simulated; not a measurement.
{"formula": "Pd9ZnIn2", "space_group": "P4/mmm", "property": "Bader charges", "method": {"name": "r²SCAN, with Bader's analysis of the density", "program": "our DFT code", "known_error": "In our tests on over 100 crystals, our DFT code's and VASP's mean charges of an element differed by 0.01 e in the median, and by about 0.3 e at most, in perchlorates, where our DFT code's match a calculation with all the electrons."}, "notes": ["Sites are numbered by element in the order of the structure's list, and are given only where an element's atoms differ by 0.05 e or more.", "A Bader charge is not an oxidation state: in a salt it's usually smaller, and in an alloy it also counts how the atoms share the space.", "Our own script averages the atoms' charges, and gives any maximum of the density on a bond between two like atoms of a non-metal or metalloid to those atoms.", "Electrons between the atoms, as in an electride, count as an atom's unless the density has a maximum there."], "structure": {"cell": {"a": 3.981, "c": 11.735}, "sites": [["Pd", "1a", 0, 0, 0], ["Pd", "2e", 0, 0.5, 0.5], ["Pd", "2g", 0, 0, 0.329], ["Pd", "4i", 0, 0.5, 0.1579], ["Zn", "1c", 0.5, 0.5, 0], ["In", "2h", 0.5, 0.5, 0.3284]], "relaxed_in": "r²SCAN", "starting_structure": "a calculated one from the Alexandria database"}, "values": {"mean_charges_e": {"Pd": -0.25, "Zn": 0.57, "In": 0.85}, "charges_of_unlike_sites_e": {"Pd1": -0.17, "Pd2": -0.28, "Pd3": -0.29, "Pd4": -0.24}, "mean_basin_volumes_Å3": {"Pd": 16.2, "Zn": 11.3, "In": 14.5}}, "ground_state": {"method": "r²SCAN", "program": "our DFT code", "energy_above_hull_meV_per_atom": 44, "magnetic_order": "none"}, "run_times": {"this_property": ["Our DFT code, r²SCAN single point with Bader charges (12 atoms, 432 k-points): 20 s on 4 vCPUs (AMD EPYC)."]}}